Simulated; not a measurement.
{"formula": "HgVBr2", "space_group": "P2/c", "property": "electric field gradients and quadrupole couplings", "method": {"name": "r²SCAN+U+rVV10 (U = 1 eV on V)", "program": "dft", "known_error": "These runs use the DFT code's usual PAW data, as the ground state did."}, "notes": ["The gradients are for atoms at rest. Vzz is the tensor's principal value of largest size. A coupling is the size of eQVzz/h, for the isotope's tabulated quadrupole moment Q (Stone, IAEA, INDC(NDS)-0833, 2021).", "Spin–orbit coupling is left out, which can move the gradients at and beside Hg. In our tests it moved some heavy elements' by next to nothing, and Bi's in Bi₂Se₃ by over half.", "We haven't compared a gradient at Hg with measurement, so the known error doesn't cover it.", "The gradients are those of the magnetic state, whose order, uneven filling of the orbitals or slight distortion can give a site a gradient or an asymmetry that the structure's symmetry forbids. Where it makes a site's atoms differ, the largest is given. An NQR line leaves out the hyperfine field of that order, which would split it.", "The remaining notes are on the crystal's structure and ground state.", "In our tests on five chlorides and bromides, the gap in r²SCAN with a U was up to 1.5 eV too narrow.", "With spin–orbit coupling a gap in r²SCAN+U+rVV10 is usually too narrow, so it needn't be nearer the real one than the gap without.", "r²SCAN+U+rVV10 can choose the wrong magnetic order, or give one to a crystal that really has none."], "caution": "Some of these results are doubtful; see the notes after them.", "values": {"sites": {"Hg": {"Vzz_1e21_V_per_m2": 3.92, "asymmetry": 0.09, "Vzz_axis": "along a", "isotope": "201Hg", "quadrupole_coupling_size_MHz": 36.7, "highest_NQR_line_MHz": 18.4}, "V": {"Vzz_1e21_V_per_m2": -0.124, "asymmetry": 0.85, "isotope": "51V", "quadrupole_coupling_size_MHz": 0.156, "highest_NQR_line_MHz": 0.031}, "Br": {"Vzz_1e21_V_per_m2": -0.84, "asymmetry": 0.96, "isotope": "79Br", "quadrupole_coupling_size_MHz": 6.3, "highest_NQR_line_MHz": 3.6}}}, "structure": {"cell": {"a": 9.355, "b": 3.698, "c": 6.467, "beta": 90.13}, "sites": [["Hg", "2e", 0, 0.243, 0.25], ["V", "2f", 0.5, 0.24, 0.25], ["Br", "4g", 0.3366, 0.258, 0.5812]], "relaxed_in": "r²SCAN+U+rVV10 (U = 1 eV on V)", "starting_structure": "a calculated one from the Alexandria database"}, "ground_state": {"method": "r²SCAN+U+rVV10", "program": "dft", "energy_above_hull_meV_per_atom": 68, "magnetic_order": "antiferromagnetic"}, "notes_on_the_results": {"notes": ["Where the asymmetry is near 1, Vzz's sign and axis say little.", "The remaining notes are on the crystal's structure and ground state.", "The crystal's relaxation began in space group R-3m with 4 atoms in the primitive cell, and didn't keep that symmetry."]}, "run_times": {"this_property": ["r²SCAN+U+rVV10 single point with electric field gradients (16 atoms, 128 k-points, spin-polarised): 60 s on 16 vCPUs (Intel Xeon)."]}}